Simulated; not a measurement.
{"formula": "LaAg2F6", "space_group": "C2/m", "property": "lattice thermal conductivity", "of": {"temperature_K": 300}, "method": {"name": "harmonic phonons by finite displacements in r²SCAN", "program": "Our DFT code for the forces and phonopy 4.13 for the interpolation, with our own scripts for the force constants and sums", "known_error": "In our tests of r²SCAN, 11 of 136 crystals with a measured structure had an imaginary mode, and in 7 crystals whose lowest mode was at 20i to 73i cm⁻¹, VASP's lay within 9 cm⁻¹ of it."}, "notes": ["The electrons are smeared by 0.15 eV, which weakens any anomaly that comes from the Fermi surface.", "The k-points can move a metal's low modes far: in our tests a denser mesh raised one by half in one metal, and made a large imaginary one real in another.", "The spectrum is that of this magnetic state, and weak moments that the real metal lacks could hide an instability.", "Wavevectors q are in the reciprocal axes of the conventional cell.", "The remaining notes are on the crystal's structure and ground state.", "Without a U, r²SCAN can turn an insulating oxide or halide with moments into a metal.", "r²SCAN can give a metal moments that are too large, or that the real one lacks, and can choose the wrong order."], "caution": "Some of these results are doubtful; see the notes after them.", "structure": {"cell": {"a": 13.498, "b": 4.463, "c": 4.557, "beta": 103.37}, "sites": [["Ag", "4i", 0.2531, 0, 0.6944], ["La", "2a", 0, 0, 0], ["F", "4i", 0.0908, 0, 0.5759], ["F", "4i", 0.1939, 0, 0.1395], ["F", "4i", 0.4155, 0, 0.8415]], "relaxed_in": "r²SCAN", "starting_structure": "a calculated one from the Alexandria database"}, "values": {"conductivity_W_per_m_K": null}, "ground_state": {"method": "r²SCAN", "program": "our DFT code", "energy_above_hull_meV_per_atom": 88, "magnetic_order": "ferromagnetic"}, "notes_on_the_results": {"notes": ["No conductivity was calculated, since the Boltzmann equation needs every phonon to be real.", "There are imaginary modes at 1 of the 6 wavevectors that were calculated. The lowest calculated mode is 33i cm⁻¹ at q = (1/2, 1/2, 1/2). It has 85% of its kinetic energy on F and 14% on Ag. F moves furthest. So in r²SCAN the crystal would distort at 0 K, but that functional can invent such a mode in a magnetic metal. In our test it gave a stable ferromagnet (hcp Co) a mode of about 250i cm⁻¹ in two codes, where PBEsol has a real one at 266 cm⁻¹."]}, "run_times": {"this_property": ["Our DFT code, r²SCAN single point, 132 runs (spin-polarised): from 22 s (9 atoms, 480 k-points) to 4.8 min (18 atoms, 540 k-points) on 16 vCPUs, summing to 3.3 h.", "phonopy, phonon spectrum and thermal properties from given force constants (9 atoms): 2 s on 4 vCPUs (Intel Xeon).", "phonopy, phonon density of states from given force constants (9 atoms): 2 s on 4 vCPUs (Intel Xeon).", "Together these used 53 vCPU-hours."]}}